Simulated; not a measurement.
{"formula": "Gd2Hf2O7", "space_group": "Fd-3m", "property": "relaxed structure and formation energy", "method": {"name": "r²SCAN", "program": "dft", "known_error": "On oxides and halides in our tests, it missed measured formation enthalpies by 0.07 eV per atom and volumes by 1% on average. Its competing phases and elements may have used any of our builds. Put on one zero, their energies agreed within 0.13 meV per atom in nine of ten, but about one magnetic run in fifty ended in another state."}, "notes": ["A learned potential took the relaxation's first steps, and DFT finished it. No distortion of lower symmetry was looked for, except any that an order of spins or orbitals brings, so the crystal may be unstable against one.", "The values with spin–orbit coupling rest on a further run, with no atom moved and the spins started along c. All the others leave it out.", "The hull is built from a list of measured and predicted phases of these elements, in the same method. Most of those were relaxed by a learned potential and then loosely by DFT, which in a few left the potential's cell as it was.", "In our tests the cohesive energies of 22 transition metals missed by 0.4 eV per atom on average, and a compound carries its elements' errors in proportion.", "A label such as O1 counts that element's sites, in the structure's order.", "The formation energy is relative to ferromagnetic hcp Gd, hcp Hf and O₂ molecules.", "Our list of phases has no other structure of this formula, so none was compared.", "The relaxed crystal is itself among the listed phases, one from the Materials Project.", "The gap in r²SCAN is typically 20 to 30% too narrow, by our tests.", "r²SCAN can choose the wrong magnetic order, or give one to a crystal that really has none."], "values": {"formation_energy_eV_per_atom": -3.799, "energy_above_hull_meV_per_atom": 0, "cohesive_energy_eV_per_atom": 7.49, "band_gap_eV": 3.96, "gap_is_direct": false, "least_direct_gap_eV": 3.99, "density_g_per_cm3": 8.9, "volume_Å3_per_atom": 13.29, "magnetic_order": "antiferromagnetic", "kind_of_order_is_decided_in_this_method": true, "net_moment_μB_per_formula_unit": 0.0, "formation_energy_with_spin_orbit_eV_per_atom": -3.797, "band_gap_with_spin_orbit_eV": 3.93, "dimensions_of_bonding": 3, "is_polar": false, "nearest_neighbours_Å": {"Hf–O": 2.07, "Gd–O": 2.28}, "neighbours": {"Gd": "8 O (2 at 2.28 and 6 at 2.54 Å)", "Hf": "6 O at 2.07 Å [HfO₆ octahedron, angles 81 to 99°]", "O1": "4 Gd at 2.28 Å", "O2": "2 Hf at 2.07 Å (128° apart) and 2 Gd at 2.54 Å"}, "shortest_distances_of_other_pairs_Å": {"Gd–Gd": 3.73, "Gd–Hf": 3.73, "Hf–Hf": 3.73}, "lowest_mixture_of_other_formulas": [{"formula": "Gd4Hf3O12", "space_group": "P-1", "share_of_atoms": 0.864, "formation_energy_eV_per_atom": -3.797, "structure_is_by_analogy": true}, {"formula": "HfO2", "space_group": "P2_1/c", "share_of_atoms": 0.136, "formation_energy_eV_per_atom": -3.802, "structure_is_from": "the Materials Project"}], "energy_above_that_mixture_meV_per_atom": -1}, "structure": {"origin_choice": 2, "cell": {"a": 10.536}, "sites": [["Gd", "16c", 0, 0, 0], ["Hf", "16d", 0.5, 0.5, 0.5], ["O", "8a", 0.125, 0.125, 0.125], ["O", "48f", 0.4139, 0.125, 0.125]], "relaxed_in": "r²SCAN", "before_relaxation": {"source": "a calculated one from the Materials Project", "space_group": "Fd-3m", "origin_choice": 2, "cell": {"a": 10.512}, "sites": [["Gd", "16c", 0, 0, 0], ["Hf", "16d", 0.5, 0.5, 0.5], ["O", "8a", 0.125, 0.125, 0.125], ["O", "48f", 0.4145, 0.125, 0.125]]}}, "notes_on_the_results": {"notes": ["Through its 8 O, Gd shares edges with 6 Gd and 6 Hf. Through its 6 O, Hf shares edges with 6 Gd, and corners with 6 Hf (Hf–O–Hf 128°).", "The band gap is indirect, from X to Γ. The least direct gap lies at Γ."]}, "run_times": {"relaxation_and_ground_state": ["The learned potential PET-OMat, first guess at the structure, which DFT may not use (22 atoms): 10 s on 4 vCPUs (AMD EPYC).", "r²SCAN single point, 8 runs (22 atoms, spin-polarised): from 6 s (3×3×3 k-mesh, light settings) to 33 s (5×5×5 k-mesh) on 4 vCPUs, summing to 2.4 min.", "r²SCAN single point, 2 runs (44 atoms, 32 k-points, spin-polarised, light settings): 25 to 26 s each on 16 vCPUs (AMD EPYC).", "r²SCAN relaxation (22 atoms, 3×3×3 k-mesh, spin-polarised, 5 steps): 13 s on 4 vCPUs (Intel Xeon 6975P-C).", "r²SCAN single point with band energies, 3 runs (22 atoms, spin-polarised): from 20 s (3×3×3 k-mesh, bands at 8 k-points) to 2.4 min (5×5×5 k-mesh, bands at 52 k-points) on 4 vCPUs, summing to 4.3 min.", "r²SCAN+SOC single point with band energies (22 atoms, 3×3×3 k-mesh, bands at 8 k-points): 10 min on 4 vCPUs (Intel Xeon Platinum 8259CL).", "Together these used 83 vCPU-minutes."]}}